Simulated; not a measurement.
{"formula": "Zr5CuIn3", "space_group": "P-62m", "property": "electron–phonon coupling and superconductivity", "method": {"name": "An attempt at harmonic phonons and their coupling to the electrons by linear response in r²SCAN, without spin–orbit coupling", "program": "dft", "known_error": "In our tests, several metals that have been made had an imaginary phonon in PBEsol, and of the 48 that didn't, three had one in r²SCAN."}, "notes": ["The run wasn't on the structure given, but on the one to which it relaxes again in r²SCAN without moments."], "caution": "The crystal's structure or ground state is in some doubt; see the notes after the results.", "values": {"electron_phonon_coupling_lambda": null, "superconducting_temperature_K": null}, "structure": {"cell": {"a": 8.688, "c": 5.911}, "sites": [["Zr", "3f", 0.257, 0, 0], ["Zr", "3g", 0.7291, 0, 0.5], ["Zr", "4h", "1/3", "2/3", 0.249], ["Cu", "2e", 0, 0, 0.2776], ["In", "3f", 0.6139, 0, 0], ["In", "3g", 0.38, 0, 0.5]], "relaxed_in": "r²SCAN", "starting_structure": "a calculated one from the Materials Project"}, "ground_state": {"method": "r²SCAN", "program": "dft", "energy_above_hull_meV_per_atom": 36, "magnetic_order": "antiferromagnetic"}, "notes_on_the_results": {"notes": ["No value is given. The ground state has moments, which a run in PBEsol didn't keep, and this calculation is of the crystal without them.", "In r²SCAN it has an imaginary harmonic phonon, of 6.3i meV at q = (0.5, 0, 0) in the reciprocal axes of the cell that is given. The crystal may distort, or be held by its atoms' own motion, or the functional may be wrong. In that phonon, Cu has 48% of the atoms' mean square displacement, Zr 39% and In 13%. That displacement is 100% in the plane of a and b. Of the mean square motion between Cu and its nearest neighbours (Zr and Cu), 5% is along the bonds and the rest across them.", "The remaining notes are on the crystal's structure and ground state.", "The crystal's relaxation began in space group P6_3/mcm with 18 atoms in the primitive cell, and didn't keep that symmetry.", "Only some starts reach its moments, and DFT often gives such a metal moments that the real one lacks, so this one's may not be real."]}, "run_times": {"this_property": ["r²SCAN single point (18 atoms, 36 k-points): 16 s on 4 vCPUs (Intel Xeon).", "r²SCAN single point (18 atoms, 324 k-points): 24 s on 16 vCPUs (Intel Xeon).", "r²SCAN relaxation (18 atoms, 175 k-points, 5 steps): 26 s on 16 vCPUs (Intel Xeon).", "r²SCAN DFPT electron–phonon coupling with its ground state, Boltzmann resistivity and Eliashberg equations, stopped early after an imaginary phonon (18 atoms, 6×6×6 k-mesh, 2×2×2 q-mesh): 12 min on 60 vCPUs (Intel Xeon).", "Together these used 12 vCPU-hours."]}}